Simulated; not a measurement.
{"formula": "Ba(PF6)Cl", "space_group": "R3m", "property": "spin–orbit splittings at the band edges", "method": {"name": "r²SCAN with spin–orbit coupling", "program": "dft", "known_error": "In our tests on 11 semiconductors with no atom heavier than tellurium, r²SCAN's split-off energies were typically 5% under the measured ones (in Carrier and Wei, arXiv:cond-mat/0403409), while its gaps are usually too narrow, and its spin splittings have had only one test against measurement (Sakano et al., arXiv:1205.3005)."}, "notes": ["The bands, and so the gap, were made self-consistent with spin–orbit coupling, with no atom moved.", "The remaining notes are on the crystal's structure and ground state.", "The gap of a halide in r²SCAN is typically 25 to 35% too narrow, by our tests."], "values": {"r²SCAN_gap_without_the_coupling_eV": 6.22, "r²SCAN_gap_with_the_coupling_eV": 6.22, "valence_top_at": "Γ", "conduction_bottom_at": "Γ", "valence_spin_splitting_meV": 0, "valence_spin_splitting_coefficient_α_eV_Å": "under 0.05", "conduction_spin_splitting_meV": 0, "conduction_spin_splitting_coefficient_α_eV_Å": "under 0.05"}, "structure": {"cell": {"a": 5.358, "c": 19.554}, "sites": [["Ba", "3a", 0, 0, 0], ["P", "3a", 0, 0, 0.1788], ["Cl", "3a", 0, 0, 0.676], ["F", "9b", 0.1415, 0.8585, 0.131], ["F", "9b", 0.1914, 0.8086, 0.8937]], "relaxed_in": "r²SCAN", "starting_structure": "a calculated one from the Alexandria database"}, "ground_state": {"method": "r²SCAN", "program": "dft", "energy_above_hull_meV_per_atom": 5, "magnetic_order": "none"}, "notes_on_the_results": {"notes": ["Without the coupling, neither edge is a threefold level that lies clear of the other bands, so no split-off energy is given.", "Spins at the valence edge: the band's two branches lie within 1 meV of each other. Near Γ they have no splitting that is linear in k, or one with a coefficient under 0.05 eV Å.", "Spins at the conduction edge: the band's two branches lie within 1 meV of each other. Near Γ they have no splitting that is linear in k, or one with a coefficient under 0.05 eV Å.", "The remaining notes are on the crystal's structure and ground state.", "The crystal's relaxation began in space group P1 with 9 atoms in the primitive cell, and ended within 0.03 Å of the higher symmetry of space group R3m."]}, "run_times": {"this_property": ["r²SCAN+SOC single point with band energies (9 atoms, 80 k-points, with a search for the band edges over many further k-points): 44 s on 16 vCPUs (Intel Xeon)."]}}